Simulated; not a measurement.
{"formula": "Sr2Bi2O5", "space_group": "Pnma", "property": "effective masses", "method": {"name": "r²SCAN without spin–orbit coupling or phonons, as the bare bands' conductivity masses, averaged over each edge's carriers at 300 K", "program": "The DFT code and BoltzTraP2 26.3.1", "known_error": "In our tests against HSE06 with spin–orbit coupling, r²SCAN's mean masses were 8% off for the electrons of 12 semiconductors and 13% off for the holes of nine, which were mostly too light."}, "notes": ["A carrier's mass is the harmonic mean over directions.", "The distance to the next band is the least at one k-point, among the states within 0.1 eV of the edge.", "Spin–orbit coupling on its heavy atoms can change the masses markedly.", "Coordinates of k are in the reciprocal axes of the conventional cell."], "caution": "The crystal's structure or ground state is in some doubt; see the notes after the results.", "values": {"electron_mass_mₑ": 0.56, "electron_masses_by_direction_mₑ": {"along c": 0.21, "along b": 1.9, "along a": 5.3}, "electron_density_of_states_mass_mₑ": 1.8, "effective_density_of_conduction_states_at_300_K_per_cm3": 6e+19, "conduction_bottom_at": "near k = (0, 0.27, 0)", "distance_to_the_next_conduction_band_eV": 0.0, "hole_mass_mₑ": 1.3, "hole_masses_by_direction_mₑ": {"along c": 0.49, "along b": 4.3, "along a": 44}, "hole_density_of_states_mass_mₑ": 3.3, "effective_density_of_valence_states_at_300_K_per_cm3": 1.5e+20, "valence_top_at": "Γ", "distance_to_the_next_valence_band_eV": 0.0}, "structure": {"cell": {"a": 14.385, "b": 6.185, "c": 7.671}, "sites": [["Sr", "4c", 0.0533, 0.25, 0.1233], ["Sr", "4c", 0.0661, 0.25, 0.6267], ["Bi", "4c", 0.3089, 0.25, 0.369], ["Bi", "4c", 0.3161, 0.25, 0.8836], ["O", "4c", 0.258, 0.25, 0.6282], ["O", "8d", 0.0864, 0.5102, 0.3674], ["O", "8d", 0.0929, 0.511, 0.882]], "relaxed_in": "r²SCAN", "starting_structure": "a calculated one from the Materials Project"}, "ground_state": {"method": "r²SCAN", "program": "dft", "energy_above_hull_meV_per_atom": 0, "magnetic_order": "none"}, "notes_on_the_results": {"notes": ["The remaining notes are on the crystal's structure and ground state.", "Learned potentials relaxed some other structures of this formula and put them higher, and DFT didn't calculate them, so one may still be lower.", "Without spin–orbit coupling, a wide gap in r²SCAN of an oxide of Bi is typically within about 10% of the measured edge of absorption."]}, "run_times": {"this_property": ["r²SCAN single point with band energies, 6 runs (36 atoms, 18 k-points): from 30 s (bands at 24 k-points) to 5.9 min (bands at 320 k-points) on 16 vCPUs, summing to 19 min.", "BoltzTraP2, band interpolation and Boltzmann transport (36 atoms, 9 bands, 613 irreducible k-points): 8 s on 4 vCPUs (AMD EPYC).", "Together these used 5.0 vCPU-hours."]}}